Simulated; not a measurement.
{"series": "HfCl4*, on the clean faces of conductors", "what_changes": "the face", "about": "These values are gathered from the members' own records, and the series may have further members that aren't given here. A pair of members is compared in the methods that have both. The methods disagree on it if two put it in opposite orders, each by more than any stated margin, and it's otherwise too close to tell if one is within that margin. Signs are counted likewise. A percentage is null where the mean size is within the margin. Agreement between methods doesn't show that they're right.", "quantities": [{"quantity": "the energy of HfCl4(g) → HfCl4*, in eV", "methods_and_checks": ["Plane-wave PAW DFT. rev-vdW-DF2 made the structures and vibrations, from starts that learned potentials proposed, and r²SCAN+rVV10, optB88-vdW and RPBE are single points on those structures. optB88-vdW is close kin to rev-vdW-DF2, so their agreement shows little, and RPBE has no dispersion, so it binds large fragments too weakly. A star marks what is adsorbed. Each fragment is alone in its cell on a clean face, where a film that grows is crowded and rough. Energies are electronic, with no zero-point energy unless they say so. Against 9 binding energies of H, O and small molecules on Ru, Rh and Ir, derived from measurements, the mean absolute error was 0.33 eV (29% of the mean size) in rev-vdW-DF2, 0.49 (43%) in r²SCAN+rVV10, 0.33 (29%) in optB88-vdW and 0.29 (25%) in RPBE. In rev-vdW-DF2, all of them were too strong. RPBE's error is mostly that of NH₃ and two alkanes, which it binds too weakly or not at all. In rev-vdW-DF2, 7 differences between them of over 0.2 eV (0.61 on average) were 25% off, and 100% had the right sign. So rev-vdW-DF2 missed our pass mark (0.2 eV and 25%, with differences under 50% off and 85% right in sign). Trends between faces are barely tested. No measured case had a halogen, a precursor or a large ligand, or was on Mo or a compound. In all 26 whole reactions that were checked against tabulated enthalpies (of metal halides, carbonyls and RuO₄), all four methods put the way from the gaseous precursor to the film too far uphill, by a mean 1.6 to 1.9 eV a molecule (47% to 57% of the mean size). Their spread doesn't show this error, and how it's shared among the steps is unknown."], "members": [{"member": "HfN(100)", "rev-vdW-DF2": -4.36, "r²SCAN+rVV10": -4.99, "optB88-vdW": -4.52, "RPBE": -2.57}, {"member": "HfSi(210)", "rev-vdW-DF2": -2.69, "r²SCAN+rVV10": -2.87, "optB88-vdW": -2.71, "RPBE": -1.09}], "agreement": {"margin": 0.05, "all methods but RPBE": {"on_each_member's_sign": {"agree": 2, "disagree": 0}, "on_each_pair's_order": {"agree": 1, "disagree": 0}}, "all methods": {"on_each_member's_sign": {"agree": 2, "disagree": 0}, "on_each_pair's_order": {"agree": 1, "disagree": 0}}, "r²SCAN+rVV10 against rev-vdW-DF2": {"on_each_member's_sign": {"agree": 2, "disagree": 0}, "on_each_pair's_order": {"agree": 1, "disagree": 0}, "mean_difference": -0.405, "mean_absolute_difference_as_percent_of_the_mean_size": 11.5, "mean_absolute_difference_in_changes_between_members_as_percent_of_their_mean_size": 26.9}, "optB88-vdW against rev-vdW-DF2": {"on_each_member's_sign": {"agree": 2, "disagree": 0}, "on_each_pair's_order": {"agree": 1, "disagree": 0}, "mean_difference": -0.09, "mean_absolute_difference_as_percent_of_the_mean_size": 2.6, "mean_absolute_difference_in_changes_between_members_as_percent_of_their_mean_size": 8.4}, "RPBE against rev-vdW-DF2": {"on_each_member's_sign": {"agree": 2, "disagree": 0}, "on_each_pair's_order": {"agree": 1, "disagree": 0}, "mean_difference": 1.7, "mean_absolute_difference_as_percent_of_the_mean_size": 48.1, "mean_absolute_difference_in_changes_between_members_as_percent_of_their_mean_size": 11.4}}}]}